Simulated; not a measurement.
{"formula": "BiVO4", "space_group": "I4_1/a", "property": "lattice thermal conductivity", "of": {"temperature_K": 600}, "method": {"name": "the phonons' Boltzmann equation with three-phonon, four-phonon and isotope scattering, and wave-like tunnelling between branches, on forces from r²SCAN", "program": "The DFT code, phono3py 4.13 and FourPhonon 1.3, with our own scripts for the force constants", "known_error": "In our tests near 300 K, some in PBEsol, crystals that were too anharmonic for this method or had imaginary modes came out at 0.3 to 4 times the measured value."}, "notes": ["Wavevectors q are in the reciprocal axes of the conventional cell.", "The vibrations are calculated without spin–orbit coupling, which can shift them with such heavy atoms.", "The remaining notes are on the crystal's structure and ground state.", "With spin–orbit coupling a gap in r²SCAN is usually too narrow, so it needn't be nearer the real one than the gap without."], "caution": "Some of these results are doubtful; see the notes after them.", "values": {"conductivity_W_per_m_K": null}, "structure": {"origin_choice": 2, "cell": {"a": 5.121, "c": 11.621}, "sites": [["Bi", "4a", 0, 0.25, 0.125], ["V", "4b", 0, 0.25, 0.625], ["O", "16f", 0.1391, 0.0011, 0.7037]], "relaxed_in": "r²SCAN", "starting_structure": "a measured one from the Crystallography Open Database"}, "measured": ["The measured thermal conductivity of the lattice is 1.74 W/(m K), at room temperature, by the laser flash method, on a dense polycrystal, for the crystal whose published structure has space group C2/c (Nataf et al., arXiv:2307.14641, 2023).", "Defects scatter too, so a real sample's value tends to lie below a perfect crystal's."], "ground_state": {"method": "r²SCAN", "program": "dft", "energy_above_hull_meV_per_atom": 0, "magnetic_order": "none"}, "notes_on_the_results": {"notes": ["The conductivity isn't settled, since at 600 K the calculated widths of its phonons are on average 15.4% of their frequencies, counting none as over 100%, and we trust this perturbation theory only up to 8%. Without four-phonon scattering, whose calculated rates are unsure once they are so high, the mean width would be 9.9%. The fitted force constants give no imaginary phonon.", "The solution itself came to 1.31 W/(m K), as a mean over directions. That and the figures below may be far off, and count as no values. In our tests, crystals that were too anharmonic mostly came out at 0.4 to 0.9 times their measured conductivities, but CuI at 4 times. The force constants were fitted to the forces in 118 randomly displaced supercells, with Born charges found by perturbation theory with r²SCAN.", "By direction, the solution came to 1.39 W/(m K) in the plane of a and b, and 1.15 along c.", "The heat capacity is 3.01 MJ/(m³ K). In displacements as large as classical thermal motion's, the cubic forces are 21% of the harmonic ones. The strongest bonds set that figure, which says little of a loosely held atom. Over all the modes, most of which carry little heat, the phonons' widths are on average 15.4% of their frequencies, and would be 9.9% without four-phonon scattering. Four-phonon collisions make 33% of the scattering of those that carry the heat.", "Half of the heat is carried by phonons below 181 cm⁻¹, and nine tenths below 434, in a spectrum that reaches 885 and whose widest gap runs from 450 to 683. Half is carried by free paths of over 0.36 nm, in modes that hold 13% of the heat capacity. Half is carried by phonons that are faster than 2.0 km/s, and half by those that live longer than 0.18 ps. These medians follow whichever modes still carry the heat, so more scattering can raise them.", "By frequency, in steps of 100 cm⁻¹ from zero, the shares of the heat are 32, 21, 16, 17, 5, 0, 1 and 5%, with 4% above 800. By branch, counted from the lowest at each wavevector, the first 6 carry 8, 10, 6, 2, 4 and 3%, and the other 30 together 66%.", "These are the 8 modes with the largest shares of the heat on this mesh of 810 wavevectors, each with its number of equivalent wavevectors, its frequency, speed and lifetime, and their joint share: branch 2 at q = (1/9, 0, 0), ×4, 22 cm⁻¹, 3.4 km/s, 3.0 ps, 2.2%; branch 2 at q = (1/9, 0, 1/5), ×8, 26 cm⁻¹, 2.7 km/s, 2.3 ps, 1.7%; branch 3 at q = (0, 0, 1/5), ×2, 29 cm⁻¹, 4.9 km/s, 3.0 ps, 1.7%; branch 3 at q = (1/9, 0, 0), ×4, 38 cm⁻¹, 5.0 km/s, 1.0 ps, 1.6%; branch 3 at q = (1/9, 0, 1/5), ×8, 46 cm⁻¹, 4.3 km/s, 0.78 ps, 1.4%; branch 1 at q = (1/9, 0, 1/5), ×8, 22 cm⁻¹, 2.2 km/s, 2.5 ps, 1.2%; branch 1 at q = (0, 0, 1/5), ×2, 15 cm⁻¹, 2.5 km/s, 7.0 ps, 1.0%; branch 2 at q = (0, 0, 1/5), ×2, 15 cm⁻¹, 2.5 km/s, 7.0 ps, 1.0%. The modes nearest Γ also stand for the longer waves that the mesh misses, so their shares, and those of the lowest frequencies, depend on the mesh. The four-phonon rates are sampled at random, so the lifetime and share of a mode that is scattered mostly that way can be far off.", "It would be 21% higher without four-phonon scattering, the same with one isotope of each element, and the same by relaxation times. Tunnelling between modes gives 67% of it, or 0.88 W/(m K), which is left out of the shares of the heat above. Tunnelling isn't calculated again for any figure in grains, with one isotope or without four-phonon scattering. In grains of 100 nm, whose walls scatter every phonon, it is 1.30 W/(m K), or 99% as much.", "At 600 K its phonons are strongly damped. Heat then also shifts their frequencies, which is left out, and can change the value by a third or more.", "A separate calculation of its harmonic spectrum, by frozen waves, found no imaginary mode at its own wavevectors.", "The remaining notes are on the crystal's structure and ground state.", "The crystal's relaxation began in space group C2/c with 12 atoms in the primitive cell, and ended within 0.03 Å of the higher symmetry of space group I4_1/a.", "Without spin–orbit coupling, a wide gap in r²SCAN of an oxide of Bi is typically within about 10% of the measured edge of absorption."]}, "run_times": {"this_property": ["Drawing of randomly displaced supercells: 1 s on 4 vCPUs (AMD EPYC).", "r²SCAN single point, 44 runs: from 7 s (60 atoms, 6 k-points) to 15 s (60 atoms, 12 k-points) on 16 vCPUs (AMD EPYC), summing to 8.0 min.", "r²SCAN single point, 78 runs: from 11 s (36 atoms, 2×2×2 k-mesh) to 28 s (48 atoms, 2×2×2 k-mesh) on 4 vCPUs (AMD EPYC), summing to 25 min.", "r²SCAN DFPT permittivity and Born charges with their ground state (12 atoms, 128 k-points, 128-point k-mesh for the density and further k-points of its own for the field's response): 12 s on 16 vCPUs (AMD EPYC).", "phono3py and FourPhonon, phonon Boltzmann transport with three-phonon scattering and randomly sampled four-phonon processes, after a fit of force constants to given forces (12 atoms, 810 three-phonon q-points): 4.0 min on 16 vCPUs (AMD EPYC).", "Together these used 4.9 vCPU-hours."]}}